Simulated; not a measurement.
{"material": "amorphous Sc₀.₆Al₀.₄O₁.₅ on Si", "family": "amorphous insulators on silicon, germanium and other cubic channels", "design": {"channel": "Si", "host": "Sc", "guest": "Al", "share": 0.4, "nitrogen": 0}, "what": "one periodic stack of amorphous Sc₀.₆Al₀.₄O₁.₅ and Si(001), with two interfaces", "formula": "Al20Sc30O91Si88", "method": "A stack is periodic, with two abrupt interfaces on Si(001), and has no native oxide, interlayer, hydrogen or fixed charge. The insulator has just enough extra anions to take the electrons of the faces' cut bonds. The insulator was melted and quenched between the faces by the learned potential PET-MAD, with every mass set to 25 u, under restraints that keep the channel whole, its back bonds free of anions, the anions apart and the film unpolarised. Then r²SCAN relaxed it for up to about eight steps at one k-point, with the channel's inner planes held, and lined up the two sides by the potentials at their atoms. The insulator's edges are medians over 6 cells of the glass alone, which PET-MAD quenched and r²SCAN relaxed. They are from PBE0 with 1/ε∞ of exact exchange, in one snapshot of PET-MAD's zero-point and 300 K vibrations. The channel's edges are HSE06's at r²SCAN's lattice, with the valence edge raised as spin–orbit coupling raises r²SCAN's. The code is our DFT code, but for the channel's lattice and spin–orbit shift and the glass's ε∞, which are VASP's.", "check_against_measurements": {"summary": "This method failed its check, against internal photoemission from one group on 12 channels and photoemission from seven groups on silicon. Between channels, a change in the insulator's conduction edge over the channel's valence edge was 0.68 eV off (root mean square), where 0.5 was allowed and predicting no change gives 0.70. A change of insulator was 0.69 eV off for electrons, against 0.64, and 0.87 for holes, against 0.92. Without silica, both were about twice as far off as predicting no change. Against internal photoemission, the conduction edges of insulators other than silica lay 0.5 eV too low on silicon, on average, and 0.5 eV too high on germanium. Barriers for holes were 0.7 eV too high on average, and Al₂O₃'s and HfO₂'s on silicon 0.9 to 2.3 eV too high. Nine of the alloy channels weren't compared, SiGe among them. The channel's gap, which the barrier for electrons subtracts, is unchecked, as are the density, the permittivity and the bonds.", "properties": {}}, "caveats": ["The potential feels no long-range field, and it sets where the ions near the interface end up, and so the interface's dipole. Melting eight pairs again in r²SCAN moved their mean barriers by up to 0.7 eV, and the standard errors leave that out.", "A stack has a gap if r²SCAN gives it over 0.3 eV at its one k-point. The others are averaged in, and the mean is unsound if they are the majority.", "By our own rule, a cell is partly crystallised if its cations' strongest Bragg peak is over half a perfect crystal's. Glassy ones have 0.15 to 0.4 of it, and some lie between.", "The hybrid's gaps of these glasses can miss those of real films by about 2 eV either way. Silica's is 9.9 eV against a measured 8.9 (Afanas'ev and Stesmans, 2000)."], "against_photoemission": "This very pair wasn't compared. In the check's Sc₂O₃ on Si, the insulator's conduction edge over the channel's valence edge is 0.33 eV below one group's measured value, and the barrier for holes is 0.51 eV above what follows from that group's gap of the insulator. This design may miss by another amount.", "this_stack": {"electron_barrier_ev": 1.425, "hole_barrier_ev": 3.91, "r2scan_gap_at_one_k_point_ev": 1.268}, "mean_of_all_stacks": {"electron_barrier_ev": 1.591, "hole_barrier_ev": 3.744, "percent_with_a_gap": 100.0}, "partly_crystallised": false, "strongest_bragg_peak_of_the_cations": 0.178, "mean_atom_of_the_channel_faces": {"bonds_to_insulator_anions": 2.0, "bonds_to_insulator_cations": 0.0, "bonds_along_the_face": 0.0, "share_with_under_four_bonds": 0.0}, "largest_force_left_ev_angstrom": 0.093, "quench_ps": 13.8, "structure_from_learned_potential": {"lattice_angstrom": [[10.88, 0.0, 0.0], [0.0, 10.88, 0.0], [0.0, 0.0, 30.831]], "sites_fractional": [["Si", 0.0091, 0.0238, 0.4452], ["Si", 0.2279, 0.2298, 0.4435], ["Si", 0.9816, 0.4837, 0.4286], ["Si", 0.2756, 0.7784, 0.4401], ["Si", 0.4839, 0.9863, 0.4436], ["Si", 0.7713, 0.2864, 0.4369], ["Si", 0.5115, 0.5207, 0.4438], ["Si", 0.7357, 0.712, 0.4428], ["Si", 0.1277, 0.3652, 0.3942], ["Si", 0.3719, 0.123, 0.399], ["Si", 0.1195, 0.8795, 0.4005], ["Si", 0.3754, 0.6284, 0.3977], ["Si", 0.6168, 0.381, 0.3969], ["Si", 0.8733, 0.1293, 0.398], ["Si", 0.6303, 0.8726, 0.4023], ["Si", 0.8656, 0.6233, 0.3906], ["Si", 0.9992, 0.2453, 0.3514], ["Si", 0.247, 0.9996, 0.3539], ["Si", 0.0004, 0.7526, 0.3535], ["Si", 0.2515, 0.5003, 0.3536], ["Si", 0.497, 0.2484, 0.3542], ["Si", 0.7492, 0.9984, 0.3553], ["Si", 0.5035, 0.7535, 0.3542], ["Si", 0.7426, 0.4957, 0.35], ["Si", 0.125, 0.125, 0.3088], ["Si", 0.375, 0.375, 0.3088], ["Si", 0.125, 0.625, 0.3088], ["Si", 0.375, 0.875, 0.3088], ["Si", 0.625, 0.125, 0.3088], ["Si", 0.875, 0.375, 0.3088], ["Si", 0.625, 0.625, 0.3088], ["Si", 0.875, 0.875, 0.3088], ["Si", 0.0, 0.0, 0.2647], ["Si", 0.25, 0.25, 0.2647], ["Si", 0.0, 0.5, 0.2647], ["Si", 0.25, 0.75, 0.2647], ["Si", 0.5, 0.0, 0.2647], ["Si", 0.75, 0.25, 0.2647], ["Si", 0.5, 0.5, 0.2647], ["Si", 0.75, 0.75, 0.2647], ["Si", 0.125, 0.375, 0.2205], ["Si", 0.375, 0.125, 0.2205], ["Si", 0.125, 0.875, 0.2205], ["Si", 0.375, 0.625, 0.2205], ["Si", 0.625, 0.375, 0.2205], ["Si", 0.875, 0.125, 0.2205], ["Si", 0.625, 0.875, 0.2205], ["Si", 0.875, 0.625, 0.2205], ["Si", 0.0, 0.25, 0.1764], ["Si", 0.25, 0.0, 0.1764], ["Si", 0.0, 0.75, 0.1764], ["Si", 0.25, 0.5, 0.1764], ["Si", 0.5, 0.25, 0.1764], ["Si", 0.75, 0.0, 0.1764], ["Si", 0.5, 0.75, 0.1764], ["Si", 0.75, 0.5, 0.1764], ["Si", 0.125, 0.125, 0.1323], ["Si", 0.375, 0.375, 0.1323], ["Si", 0.125, 0.625, 0.1323], ["Si", 0.375, 0.875, 0.1323], ["Si", 0.625, 0.125, 0.1323], ["Si", 0.875, 0.375, 0.1323], ["Si", 0.625, 0.625, 0.1323], ["Si", 0.875, 0.875, 0.1323], ["Si", 0.9974, 0.0012, 0.0877], ["Si", 0.2495, 0.2554, 0.0863], ["Si", 0.0014, 0.5028, 0.0858], ["Si", 0.2483, 0.7516, 0.0856], ["Si", 0.4997, 0.004, 0.0849], ["Si", 0.7479, 0.251, 0.0872], ["Si", 0.4956, 0.5031, 0.0888], ["Si", 0.7488, 0.7557, 0.0876], ["Si", 0.1237, 0.378, 0.039], ["Si", 0.3833, 0.142, 0.0402], ["Si", 0.1249, 0.8836, 0.0416], ["Si", 0.3734, 0.6223, 0.0414], ["Si", 0.6277, 0.3874, 0.0455], ["Si", 0.8687, 0.1225, 0.0426], ["Si", 0.6266, 0.8782, 0.0399], ["Si", 0.8826, 0.6407, 0.0434], ["Si", 0.0069, 0.2301, 0.9988], ["Si", 0.2274, 0.0403, 0.0016], ["Si", 0.9828, 0.7811, 0.9942], ["Si", 0.2713, 0.4807, 0.9929], ["Si", 0.4966, 0.2939, 0.9943], ["Si", 0.7696, 0.9841, 0.9927], ["Si", 0.5232, 0.7246, 0.9991], ["Si", 0.7387, 0.5321, 0.0037], ["Al", 0.4239, 0.1145, 0.8511], ["O", 0.7387, 0.3251, 0.5741], ["O", 0.3443, 0.2295, 0.8815], ["O", 0.4635, 0.7703, 0.9543], ["O", 0.3834, 0.8752, 0.4591], ["Sc", 0.6619, 0.0519, 0.8868], ["O", 0.0554, 0.6772, 0.6359], ["O", 0.0331, 0.8623, 0.6834], ["O", 0.6772, 0.2289, 0.6587], ["O", 0.3433, 0.4499, 0.7209], ["O", 0.5362, 0.8375, 0.7515], ["Al", 0.5869, 0.965, 0.7216], ["Al", 0.2502, 0.5566, 0.6907], ["O", 0.9411, 0.6981, 0.7678], ["O", 0.5026, 0.1052, 0.7199], ["O", 0.7198, 0.242, 0.483], ["O", 0.9143, 0.3096, 0.7138], ["O", 0.9406, 0.257, 0.9517], ["Sc", 0.3921, 0.8195, 0.642], ["O", 0.1218, 0.2752, 0.6672], ["Sc", 0.4745, 0.3571, 0.8919], ["O", 0.7775, 0.5826, 0.5612], ["O", 0.2776, 0.6285, 0.7864], ["O", 0.5795, 0.2137, 0.8627], ["O", 0.8049, 0.4685, 0.9629], ["O", 0.4438, 0.4685, 0.4862], ["O", 0.2033, 0.1641, 0.7357], ["Sc", 0.8616, 0.8304, 0.8183], ["O", 0.2705, 0.2778, 0.4911], ["O", 0.5822, 0.3408, 0.7331], ["Al", 0.4708, 0.3828, 0.6962], ["Sc", 0.1542, 0.0066, 0.7003], ["O", 0.5442, 0.4509, 0.8122], ["O", 0.5651, 0.7337, 0.6321], ["Sc", 0.9766, 0.6857, 0.6942], ["O", 0.0363, 0.729, 0.949], ["O", 0.4914, 0.9047, 0.5681], ["O", 0.0653, 0.122, 0.8734], ["O", 0.7793, 0.0888, 0.5557], ["O", 0.3831, 0.3846, 0.9762], ["O", 0.5119, 0.6964, 0.8521], ["Al", 0.8883, 0.3203, 0.8153], ["O", 0.2293, 0.8177, 0.8871], ["O", 0.7678, 0.2411, 0.7881], ["O", 0.3402, 0.4856, 0.8648], ["Sc", 0.3386, 0.8424, 0.537], ["Al", 0.8591, 0.6997, 0.538], ["O", 0.9693, 0.0812, 0.7007], ["Al", 0.5341, 0.1298, 0.6624], ["O", 0.2445, 0.951, 0.6465], ["O", 0.1621, 0.2304, 0.5795], ["O", 0.864, 0.2976, 0.8718], ["Sc", 0.1041, 0.9758, 0.8414], ["O", 0.6366, 0.4702, 0.8894], ["Al", 0.3364, 0.4017, 0.5218], ["O", 0.278, 0.9328, 0.7373], ["O", 0.5102, 0.0617, 0.8032], ["Sc", 0.3563, 0.7787, 0.7519], ["O", 0.2432, 0.4877, 0.6377], ["O", 0.2904, 0.0172, 0.5358], ["Sc", 0.5421, 0.8707, 0.8204], ["O", 0.2331, 0.737, 0.4899], ["Al", 0.8014, 0.2316, 0.5299], ["O", 0.5664, 0.1415, 0.5998], ["Sc", 0.4662, 0.0824, 0.5471], ["Sc", 0.8538, 0.9324, 0.6833], ["O", 0.7455, 0.9923, 0.732], ["Sc", 0.1263, 0.1029, 0.5323], ["O", 0.0248, 0.6755, 0.5442], ["O", 0.119, 0.1356, 0.986], ["O", 0.7479, 0.5502, 0.7271], ["O", 0.2216, 0.5128, 0.5364], ["O", 0.2673, 0.7664, 0.5898], ["Al", 0.6138, 0.5714, 0.8447], ["O", 0.7884, 0.4816, 0.647], ["Sc", 0.3641, 0.4492, 0.7916], ["Al", 0.9726, 0.2203, 0.6717], ["O", 0.2661, 0.0683, 0.8257], ["O", 0.7368, 0.6542, 0.8181], ["O", 0.7189, 0.9286, 0.8427], ["Sc", 0.7443, 0.3738, 0.7015], ["Sc", 0.1998, 0.2449, 0.8379], ["O", 0.8795, 0.3877, 0.4485], ["Sc", 0.1126, 0.8519, 0.6174], ["O", 0.5737, 0.2826, 0.948], ["O", 0.8767, 0.8827, 0.981], ["Sc", 0.6515, 0.874, 0.6052], ["O", 0.4872, 0.9845, 0.882], ["Al", 0.0101, 0.2817, 0.5823], ["O", 0.9636, 0.2327, 0.531], ["Al", 0.8245, 0.4641, 0.5925], ["Sc", 0.5587, 0.3404, 0.6075], ["Sc", 0.3731, 0.8874, 0.9212], ["O", 0.5234, 0.0525, 0.4882], ["O", 0.0365, 0.9786, 0.5742], ["O", 0.2177, 0.5291, 0.947], ["O", 0.9865, 0.4379, 0.589], ["Sc", 0.8843, 0.1105, 0.7619], ["O", 0.9184, 0.4706, 0.7971], ["Sc", 0.2626, 0.3071, 0.6272], ["Al", 0.7497, 0.1504, 0.6116], ["O", 0.113, 0.3539, 0.8845], ["Al", 0.8201, 0.5865, 0.7759], ["O", 0.1768, 0.4038, 0.7938], ["O", 0.7212, 0.0393, 0.9466], ["O", 0.9652, 0.9721, 0.7943], ["O", 0.4271, 0.2621, 0.6573], ["Al", 0.0861, 0.741, 0.8966], ["O", 0.6306, 0.6253, 0.986], ["O", 0.1063, 0.5518, 0.7202], ["O", 0.3272, 0.7016, 0.6887], ["O", 0.0112, 0.2315, 0.7925], ["O", 0.1263, 0.6094, 0.8636], ["Al", 0.1313, 0.619, 0.5065], ["O", 0.9624, 0.9898, 0.4942], ["O", 0.7703, 0.9987, 0.633], ["Sc", 0.5811, 0.2601, 0.7931], ["O", 0.3623, 0.8389, 0.8132], ["O", 0.2871, 0.9948, 0.9572], ["O", 0.8078, 0.7546, 0.6741], ["Al", 0.0001, 0.2481, 0.8997], ["Al", 0.1962, 0.4861, 0.8935], ["O", 0.5398, 0.9571, 0.6621], ["O", 0.9923, 0.8275, 0.8618], ["O", 0.6202, 0.6204, 0.4557], ["Sc", 0.3263, 0.6898, 0.8477], ["Sc", 0.3535, 0.0912, 0.7638], ["O", 0.3832, 0.2648, 0.7957], ["O", 0.4066, 0.3347, 0.5691], ["Sc", 0.6777, 0.6215, 0.6673], ["O", 0.8096, 0.8388, 0.5633], ["O", 0.8214, 0.7365, 0.4838], ["Sc", 0.1241, 0.5655, 0.594], ["Sc", 0.7427, 0.3549, 0.9218], ["O", 0.5506, 0.4692, 0.6569], ["O", 0.909, 0.2108, 0.6204], ["Sc", 0.1049, 0.3163, 0.7403], ["Al", 0.8909, 0.9704, 0.5475], ["O", 0.0615, 0.5589, 0.4627], ["Sc", 0.0906, 0.571, 0.7903], ["O", 0.125, 0.1209, 0.4595]]}, "structure_after_r2scan": {"lattice_angstrom": [[10.88, 0.0, 0.0], [0.0, 10.88, 0.0], [0.0, 0.0, 30.831]], "sites_fractional": [["Si", 0.0125, 0.0188, 0.4452], ["Si", 0.2302, 0.2243, 0.4439], ["Si", 0.981, 0.4774, 0.4311], ["Si", 0.2767, 0.7724, 0.441], ["Si", 0.4846, 0.9799, 0.4441], ["Si", 0.7725, 0.2815, 0.4384], ["Si", 0.5143, 0.5175, 0.4449], ["Si", 0.7378, 0.7068, 0.4439], ["Si", 0.1285, 0.3631, 0.3958], ["Si", 0.3741, 0.1191, 0.3997], ["Si", 0.1211, 0.8747, 0.401], ["Si", 0.3773, 0.6244, 0.3986], ["Si", 0.6188, 0.3776, 0.3983], ["Si", 0.875, 0.1263, 0.3989], ["Si", 0.6328, 0.8686, 0.4036], ["Si", 0.8678, 0.6184, 0.3922], ["Si", 0.9997, 0.2448, 0.3519], ["Si", 0.2468, 0.9983, 0.354], ["Si", 0.9991, 0.7499, 0.3536], ["Si", 0.2508, 0.4987, 0.3539], ["Si", 0.4974, 0.2477, 0.3544], ["Si", 0.749, 0.9971, 0.3554], ["Si", 0.5036, 0.7521, 0.3546], ["Si", 0.7426, 0.4946, 0.3506], ["Si", 0.125, 0.125, 0.3088], ["Si", 0.375, 0.375, 0.3088], ["Si", 0.125, 0.625, 0.3088], ["Si", 0.375, 0.875, 0.3088], ["Si", 0.625, 0.125, 0.3088], ["Si", 0.875, 0.375, 0.3088], ["Si", 0.625, 0.625, 0.3088], ["Si", 0.875, 0.875, 0.3088], ["Si", 0.0, 0.0, 0.2647], ["Si", 0.25, 0.25, 0.2647], ["Si", 0.0, 0.5, 0.2647], ["Si", 0.25, 0.75, 0.2647], ["Si", 0.5, 0.0, 0.2647], ["Si", 0.75, 0.25, 0.2647], ["Si", 0.5, 0.5, 0.2647], ["Si", 0.75, 0.75, 0.2647], ["Si", 0.125, 0.375, 0.2205], ["Si", 0.375, 0.125, 0.2205], ["Si", 0.125, 0.875, 0.2205], ["Si", 0.375, 0.625, 0.2205], ["Si", 0.625, 0.375, 0.2205], ["Si", 0.875, 0.125, 0.2205], ["Si", 0.625, 0.875, 0.2205], ["Si", 0.875, 0.625, 0.2205], ["Si", 0.0, 0.25, 0.1764], ["Si", 0.25, 0.0, 0.1764], ["Si", 0.0, 0.75, 0.1764], ["Si", 0.25, 0.5, 0.1764], ["Si", 0.5, 0.25, 0.1764], ["Si", 0.75, 0.0, 0.1764], ["Si", 0.5, 0.75, 0.1764], ["Si", 0.75, 0.5, 0.1764], ["Si", 0.125, 0.125, 0.1323], ["Si", 0.375, 0.375, 0.1323], ["Si", 0.125, 0.625, 0.1323], ["Si", 0.375, 0.875, 0.1323], ["Si", 0.625, 0.125, 0.1323], ["Si", 0.875, 0.375, 0.1323], ["Si", 0.625, 0.625, 0.1323], ["Si", 0.875, 0.875, 0.1323], ["Si", 0.9976, 0.0001, 0.0884], ["Si", 0.2499, 0.2547, 0.087], ["Si", 0.0018, 0.5022, 0.0865], ["Si", 0.2485, 0.7506, 0.0864], ["Si", 0.5002, 0.0031, 0.0858], ["Si", 0.7484, 0.2499, 0.0881], ["Si", 0.4953, 0.5029, 0.0895], ["Si", 0.7491, 0.7549, 0.0881], ["Si", 0.1233, 0.3767, 0.0399], ["Si", 0.3838, 0.1397, 0.0415], ["Si", 0.1257, 0.8815, 0.0428], ["Si", 0.3722, 0.6213, 0.0421], ["Si", 0.6291, 0.3866, 0.0471], ["Si", 0.8673, 0.1205, 0.0437], ["Si", 0.6254, 0.8769, 0.0409], ["Si", 0.8824, 0.6379, 0.0444], ["Si", 0.0081, 0.2265, 0.0013], ["Si", 0.2284, 0.0375, 0.0037], ["Si", 0.9836, 0.7783, 0.9971], ["Si", 0.2724, 0.4771, 0.9949], ["Si", 0.4978, 0.2905, 0.9982], ["Si", 0.7703, 0.9797, 0.9947], ["Si", 0.5224, 0.7228, 0.001], ["Si", 0.7374, 0.5307, 0.0051], ["Al", 0.4278, 0.1062, 0.8534], ["O", 0.7425, 0.3099, 0.5766], ["O", 0.3452, 0.2158, 0.8855], ["O", 0.4613, 0.7676, 0.9561], ["O", 0.3843, 0.8692, 0.461], ["Sc", 0.6635, 0.039, 0.888], ["O", 0.0717, 0.6652, 0.6391], ["O", 0.0396, 0.8581, 0.6829], ["O", 0.6819, 0.2108, 0.6608], ["O", 0.3499, 0.4369, 0.7232], ["O", 0.5315, 0.8249, 0.7531], ["Al", 0.5866, 0.9483, 0.7222], ["Al", 0.2562, 0.5417, 0.6921], ["O", 0.9454, 0.6809, 0.7706], ["O", 0.4999, 0.0869, 0.7213], ["O", 0.7212, 0.2327, 0.4844], ["O", 0.921, 0.3052, 0.7133], ["O", 0.9405, 0.2532, 0.9542], ["Sc", 0.398, 0.806, 0.6415], ["O", 0.13, 0.2339, 0.6692], ["Sc", 0.4732, 0.3434, 0.8975], ["O", 0.7872, 0.5692, 0.5623], ["O", 0.2792, 0.6137, 0.789], ["O", 0.5782, 0.2013, 0.8659], ["O", 0.8014, 0.4657, 0.9638], ["O", 0.4481, 0.4645, 0.4881], ["O", 0.2079, 0.1525, 0.7418], ["Sc", 0.8625, 0.8096, 0.8227], ["O", 0.2742, 0.2704, 0.492], ["O", 0.5859, 0.3198, 0.7343], ["Al", 0.4748, 0.3664, 0.6979], ["Sc", 0.1594, 0.0059, 0.6995], ["O", 0.5466, 0.4409, 0.811], ["O", 0.5756, 0.7212, 0.6332], ["Sc", 0.9917, 0.6797, 0.6965], ["O", 0.0402, 0.7211, 0.9531], ["O", 0.4953, 0.8946, 0.5692], ["O", 0.0663, 0.1087, 0.8766], ["O", 0.7824, 0.0746, 0.557], ["O", 0.3856, 0.3811, 0.9786], ["O", 0.5129, 0.6826, 0.8525], ["Al", 0.8887, 0.3032, 0.8174], ["O", 0.2285, 0.8063, 0.8889], ["O", 0.7681, 0.2207, 0.7916], ["O", 0.3414, 0.471, 0.867], ["Sc", 0.3452, 0.8328, 0.5365], ["Al", 0.8658, 0.6874, 0.5386], ["O", 0.9662, 0.0692, 0.7062], ["Al", 0.5376, 0.1146, 0.6639], ["O", 0.2541, 0.9398, 0.6475], ["O", 0.1648, 0.2163, 0.5805], ["O", 0.8645, 0.2836, 0.8739], ["Sc", 0.1056, 0.9598, 0.8456], ["O", 0.6329, 0.4549, 0.8903], ["Al", 0.3414, 0.3925, 0.5223], ["O", 0.2691, 0.9193, 0.7394], ["O", 0.5129, 0.0487, 0.8056], ["Sc", 0.3524, 0.7656, 0.7529], ["O", 0.2421, 0.4653, 0.6407], ["O", 0.2935, 0.0067, 0.5384], ["Sc", 0.5414, 0.8577, 0.8218], ["O", 0.2358, 0.7274, 0.491], ["Al", 0.8034, 0.2178, 0.5308], ["O", 0.5695, 0.1289, 0.6012], ["Sc", 0.4669, 0.0747, 0.5477], ["Sc", 0.8568, 0.9186, 0.6848], ["O", 0.7449, 0.9724, 0.734], ["Sc", 0.1289, 0.0909, 0.532], ["O", 0.0316, 0.6652, 0.5479], ["O", 0.1189, 0.1316, 0.9879], ["O", 0.744, 0.5338, 0.7296], ["O", 0.2267, 0.5025, 0.5388], ["O", 0.2766, 0.7565, 0.5905], ["Al", 0.6138, 0.5565, 0.8455], ["O", 0.7917, 0.4692, 0.6481], ["Sc", 0.3656, 0.4346, 0.7936], ["Al", 0.9734, 0.2033, 0.6742], ["O", 0.2688, 0.053, 0.8299], ["O", 0.7418, 0.6364, 0.8206], ["O", 0.7189, 0.9111, 0.8446], ["Sc", 0.7461, 0.3598, 0.7018], ["Sc", 0.2024, 0.2291, 0.8415], ["O", 0.8783, 0.3834, 0.4521], ["Sc", 0.1209, 0.8409, 0.6174], ["O", 0.5753, 0.2749, 0.9519], ["O", 0.8777, 0.8787, 0.9829], ["Sc", 0.6556, 0.8616, 0.6038], ["O", 0.4895, 0.9729, 0.8836], ["Al", 0.0124, 0.2646, 0.5843], ["O", 0.965, 0.2196, 0.5331], ["Al", 0.8292, 0.4499, 0.5938], ["Sc", 0.562, 0.3259, 0.6084], ["Sc", 0.37, 0.8828, 0.9228], ["O", 0.5242, 0.0436, 0.4896], ["O", 0.0407, 0.9674, 0.5751], ["O", 0.2191, 0.5216, 0.9482], ["O", 0.991, 0.4206, 0.5932], ["Sc", 0.8812, 0.085, 0.7667], ["O", 0.9196, 0.4524, 0.7981], ["Sc", 0.2652, 0.2861, 0.6285], ["Al", 0.7531, 0.1352, 0.6128], ["O", 0.114, 0.3407, 0.8868], ["Al", 0.8226, 0.57, 0.7772], ["O", 0.177, 0.3875, 0.7962], ["O", 0.7219, 0.0336, 0.948], ["O", 0.9654, 0.9524, 0.7991], ["O", 0.4309, 0.2469, 0.6588], ["Al", 0.0879, 0.7269, 0.9001], ["O", 0.6301, 0.6242, 0.9875], ["O", 0.1146, 0.5421, 0.7227], ["O", 0.3321, 0.6874, 0.6895], ["O", 0.0093, 0.2129, 0.7945], ["O", 0.1275, 0.5972, 0.8659], ["Al", 0.1361, 0.6095, 0.5087], ["O", 0.969, 0.9817, 0.4949], ["O", 0.7722, 0.9831, 0.6344], ["Sc", 0.5825, 0.2482, 0.7954], ["O", 0.3603, 0.8263, 0.8147], ["O", 0.2874, 0.9912, 0.959], ["O", 0.8202, 0.7371, 0.6788], ["Al", 1.0, 0.236, 0.9023], ["Al", 0.1973, 0.4733, 0.8953], ["O", 0.5431, 0.9428, 0.6631], ["O", 0.9916, 0.8139, 0.8667], ["O", 0.6214, 0.6176, 0.4586], ["Sc", 0.3273, 0.6773, 0.8497], ["Sc", 0.3547, 0.071, 0.767], ["O", 0.3864, 0.249, 0.8009], ["O", 0.411, 0.3208, 0.5697], ["Sc", 0.6857, 0.6086, 0.6692], ["O", 0.8172, 0.8259, 0.565], ["O", 0.8233, 0.7294, 0.4856], ["Sc", 0.1276, 0.5493, 0.5958], ["Sc", 0.7444, 0.3456, 0.9245], ["O", 0.557, 0.4518, 0.659], ["O", 0.9125, 0.1924, 0.6227], ["Sc", 0.1027, 0.2983, 0.744], ["Al", 0.896, 0.9579, 0.5476], ["O", 0.0554, 0.5496, 0.4677], ["Sc", 0.0927, 0.5556, 0.7922], ["O", 0.1281, 0.1153, 0.4608]]}, "definitions": "The barrier for holes is the channel's valence edge less the insulator's, and that for electrons is the insulator's conduction edge less the channel's. By our own rule, the glass's valence edge passes over one filled level for every 20 anions, which in oxides usually puts it 0.2 to 0.7 eV under the highest, and with nitrogen can put it further. Its conduction edge passes over up to as many empty levels that are spread over fewer than ten atoms.", "run_times": ["r²SCAN and HSE06 on the channel's crystal in our DFT code (8 atoms): 26 s on 16 vCPUs (Intel Xeon).", "melt, quench and vibrations of the glass with PET-MAD, 6 runs (115 atoms): 2,468 to 2,528 s each on 4 vCPUs (AMD EPYC).", "r²SCAN relaxation of the glass in our DFT code, 6 runs (115 atoms): 87 to 407 s each on 16 vCPUs (AMD EPYC, Intel Xeon).", "levels of the glass in our DFT code, once with HSE06 and twice with dielectric-dependent PBE0, 6 runs (115 atoms): 326 to 812 s each on 16 vCPUs (AMD EPYC, Intel Xeon).", "melt and quench of the insulator on the channel with PET-MAD, 10 runs (229 atoms): 673 to 4,716 s each on 16 vCPUs (AMD EPYC, Intel Xeon).", "r²SCAN relaxation of the stack in our DFT code, 10 runs (229 atoms): 93 to 217 s each on 16 vCPUs (AMD EPYC)."]}